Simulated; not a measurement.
{"formula": "C32H22F10N2O6", "space_group": "P-1", "property": "point defect", "of": {"defect": "Cl on F's site", "site": ["F", "2i", 0.2607, 0.7415, 0.5616]}, "method": {"name": "DD-RSH-CAM supercell at one k-point, with the atoms held where r²SCAN+rVV10 left them after a search in PBEsol, and corrected for its size", "program": "VASP 6.6.1, with our DFT code for the band gap and the permittivities, and pydefect 0.10.1 for the correction"}, "notes": ["An electron that might trap itself beside it wasn't sought. Only the nearest neighbours are listed, so longer bonds may be left out.", "In our tests on nine oxides of Zn, Cd or main-group metals, DD-RSH-CAM's gap was always wider than the measured one, by 0.7 eV on average. So this gap may be too wide, and levels may lie nearer one edge or both than is given.", "The remaining notes are on the crystal's structure and ground state.", "In a crystal of molecules, the gap in r²SCAN+rVV10 was typically 35 to 45% narrower than by G₀W₀ in our tests."], "caution": "Some of these results are doubtful; see the notes after them.", "values": {"host_band_gap_eV": 5.31, "stable_charges": [0], "transition_levels": []}, "structure": {"cell": {"a": 6.754, "b": 8.223, "c": 13.273, "alpha": 91.39, "beta": 106.18, "gamma": 90.93}, "sites": [["C", "2i", 0.0173, 0.0225, 0.058], ["C", "2i", 0.1556, 0.247, 0.1858], ["C", "2i", 0.1639, 0.1621, 0.2767], ["C", "2i", 0.2057, 0.4133, 0.1925], ["C", "2i", 0.2201, 0.2439, 0.374], ["C", "2i", 0.2364, 0.1508, 0.4716], ["C", "2i", 0.2378, 0.4296, 0.8673], ["C", "2i", 0.2594, 0.4963, 0.2893], ["C", "2i", 0.2653, 0.4104, 0.3795], ["C", "2i", 0.2574, 0.5908, 0.71], ["C", "2i", 0.2859, 0.5798, 0.8182], ["C", "2i", 0.3129, 0.6747, 0.296], ["C", "2i", 0.2942, 0.7344, 0.6652], ["C", "2i", 0.3547, 0.7216, 0.8796], ["C", "2i", 0.3646, 0.8714, 0.7282], ["C", "2i", 0.3961, 0.8647, 0.8357], ["H", "2i", 0.1226, 0.2407, 0.0254], ["H", "2i", 0.1276, 0.0334, 0.272], ["H", "2i", 0.1474, 0.0365, 0.4544], ["H", "2i", 0.184, 0.2215, 0.5295], ["H", "2i", 0.1988, 0.4778, 0.1215], ["H", "2i", 0.1786, 0.207, 0.8428], ["H", "2i", 0.2481, 0.7323, 0.2212], ["H", "2i", 0.2567, 0.7367, 0.356], ["H", "2i", 0.3041, 0.4747, 0.4552], ["H", "2i", 0.3969, 0.1208, 0.5085], ["H", "2i", 0.48, 0.6947, 0.317], ["O", "2i", 0.0287, 0.0744, 0.8822], ["O", "2i", 0.207, 0.4294, 0.9535], ["O", "2i", 0.2301, 0.2968, 0.808], ["N", "2i", 0.1005, 0.1719, 0.085], ["F", "2i", 0.1888, 0.4654, 0.6436], ["F", "2i", 0.2607, 0.7415, 0.5616], ["F", "2i", 0.3851, 0.7245, 0.9829], ["F", "2i", 0.4016, 0.0092, 0.6864], ["F", "2i", 0.4688, 0.9965, 0.8954]], "relaxed_in": "r²SCAN+rVV10", "starting_structure": "a measured one from the Crystallography Open Database"}, "ground_state": {"method": "r²SCAN+rVV10", "program": "our DFT code", "energy_above_hull_meV_per_atom": 299, "magnetic_order": "none"}, "notes_on_the_results": {"notes": ["Charges from +2 to −2 were calculated, in a supercell of 144 atoms whose images lie 10.6 Å apart. There, at one mean-value k-point, away from Γ, VASP relaxed 16 defect structures with PBEsol, and then, with r²SCAN+rVV10, the best at each charge that the defect held. A relaxation stops, often at its first step in the second functional, once it is predicted to gain under 4 meV more in the first or 8 meV in the second, and that gain is counted. One that runs out of steps may have up to 50 meV left. The size correction (after Kumagai and Oba) uses a static permittivity of 2.4 to 3.6 by axis. Of three sites it is on the one that is lowest at a charge of 0, by 0.11 and 0.12 eV in PBEsol. Its other charges were started only there, and on another site its levels may differ. Of the five sites that F has, only three were calculated.", "VASP then ran DD-RSH-CAM on one of the defect's structures and on the perfect cell, with the atoms held. Those are the states that were stable in r²SCAN or might become so, and the hybrid hasn't tested any other charge. The valence-band top is the perfect cell's highest level, moved by r²SCAN's step from its k-point to the true top, and the gap of 5.3 eV is DD-RSH-CAM's by our DFT code. DD-RSH-CAM's share of exact exchange falls from 100% at short range to 37% at long range, which is the inverse of the crystal's electronic permittivity, and is half way between at 0.4 Å.", "The defect is neutral at every Fermi level, with no level found in the gap. No positive state was found to be stable in the gap. No negative state was found to be stable in the gap.", "Counting from the valence-band top, the study from r²SCAN+rVV10's energies, in HSE06's gap of 3.5 eV, has no level in the gap.", "At a charge of 0, it has 1 C at 1.69 Å, where F had 1 C at 1.33 Å, and lies 0.3 Å off the site.", "At a charge of 0, DD-RSH-CAM leaves a force of 0.7 eV/Å, net of any in the perfect cell, on an atom, so that state might gain up to some tenths of an eV by relaxing.", "The remaining notes are on the crystal's structure and ground state.", "Its volume ends 6% smaller than in the measured structure from which it began. The calculation leaves out thermal and zero-point expansion."], "on_the_method": {"known_error": "This sort of defect wasn't checked systematically, but donors' levels deeper than 0.1 eV were 0.4 eV from measured ones on average, and anion vacancies' 0.2 eV."}}, "run_times": {"this_property": ["Our DFT code, r²SCAN DFPT permittivity and Born charges with their ground state (72 atoms, 24 k-points, further k-points of its own for the field's response): 79 s on 16 vCPUs (Intel Xeon).", "Our DFT code, RPA@r²SCAN dielectric matrix at one q-point with its ground state (72 atoms, 2 k-points, 2,951 empty bands, 100 eV screening cutoff): 10 min on 16 vCPUs (Intel Xeon).", "Our DFT code, DD-RSH-CAM single point (72 atoms, 12 k-points): 5.0 min on 32 vCPUs (Intel Xeon).", "Our DFT code, DD-RSH-CAM's screened stand-in single point with band energies (72 atoms, 12 k-points, bands at 2 k-points): 2.8 min on 32 vCPUs (AMD EPYC).", "Our DFT code, r²SCAN single point, 2 runs (72 atoms): 9 s (18 k-points) and 39 s (72 k-points) on 16 vCPUs (Intel Xeon).", "Our DFT code, r²SCAN single point with band energies, 4 runs (72 atoms): from 25 s (18 k-points, bands at 45 k-points) to 77 s (18 k-points, bands at 95 k-points) on 16 vCPUs (Intel Xeon), summing to 3.1 min.", "Our DFT code, HSE06 single point with band energies (72 atoms, 12 k-points, bands at 2 k-points): 4.4 min on 32 vCPUs (Intel Xeon).", "Our DFT code, r²SCAN DFPT Γ-point phonons, permittivity and Born charges with their ground state (72 atoms, 24 k-points, further k-points of its own for the field's response): 5.8 min on 16 vCPUs (Intel Xeon).", "pydefect, finite-size charge corrections, 11 runs: 2 to 3 s each on 4 vCPUs (AMD EPYC), summing to 23 s.", "Its runs, timed or not, include those on the perfect crystal, and the semilocal search for the defect's structures."]}}